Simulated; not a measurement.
{"material": "Pd₃B on Si(001)", "family": "metallic compounds on silicon and germanium", "design": {"semiconductor": "Si", "face": "(001)", "contact": "Pd3B"}, "name": "Pd₃B on Si(001)", "semiconductor": "Si", "semiconductor_face": "(001)", "contact": "Pd3B", "contact_structure": "relaxed from COD 1511295", "contact_space_group": "Pnma", "spin": "none, so any magnetic order is left out", "terminating_element": null, "segregated_element": null, "method": "Periodic cells of alternating semiconductor and contact, each with two interfaces and its own orientation of the contact, which takes the strain. The learned potential PET-MAD chose each cell's endings and arrangement. Our DFT code then relaxed all but the semiconductor's middle in r²SCAN (PAW, 480 eV). A barrier joins r²SCAN's Fermi level to the bulk's HSE06 band edges through the electrostatic potential in that middle, with spin–orbit coupling in the valence edge. It and the interface energy are means of the cell's two interfaces. The interface energy is against the bulk semiconductor and the strained contact, whose strain energy is the learned potential's, at the chemical potentials given, which are in the middle of any range that is left free, and against the pure element for any added atoms. That with no reservoir has each cell at the potentials that favour it least, of those that the two crystals allow. A relaxation has settled once its forces are under 0.12 eV/Å and the next step promises under 0.03 eV, or once they are under 0.35 eV/Å and two steps have gained under 0.03 eV.", "check_against_measurements": {"summary": "This method failed its comparison with measurements on such contacts. Against published barriers of 12 compound contacts on Si and Ge, half of them sputtered nitrides and most with one reading, it was 0.30 eV off (root mean square). The difference between two contacts was 0.36 eV off, which is worse than the 0.26 eV of predicting none, and had the right sign in only 7 of 18 pairs that differ by 0.2 eV or more. Three of the nitrides, including the worst miss, had an amorphous layer at the interface, which the calculation lacks, but it fails without them too. SiGe and interface energies are unchecked. So these values are this method's, and aren't known to be a real contact's.", "properties": {}}, "notes": ["every interface is clean and at 0 K; the search lets the outer 3 to 4 Å of each crystal mix, which for a reactive metal can take up most or all of the contact, as that may be only 11 Å thick", "the search is short and can miss the lowest arrangement, and the barriers have no image lowering or band bending", "the k-mesh is shifted to leave out the zone's centre, so states at a band's very edge aren't sampled; a negative barrier means that the Fermi level lies in the band, and its size is rough", "VASP supplied the band edges' small steps from the k-mesh to the true extrema, and the spin–orbit shift"], "caution": "Some of these results are doubtful; see the notes after them.", "electron_barrier_eV": 0.53, "hole_barrier_eV": 0.59, "hse06_band_gap_eV": 1.12, "interface_energy_J_per_m2": -0.21, "interface_energy_with_no_reservoir_J_per_m2": 0.05, "values_are": "means over the cells", "cells_without_a_result": 0, "barrier_standard_error_eV": 0.08, "barrier_standard_error_is": "from the 0.14 eV by which such a contact's cells usually scatter", "chemical_potentials_against_the_elements_eV": {"Si": 0.0, "Pd": -0.18, "B": -0.55}, "cells": [{"contact_face": "(001)", "contact_strains_percent": [5.2, 0.8], "area_angstrom2": 88.8, "formula": "B20Pd75Si101", "electron_barrier_eV": 0.6, "hole_barrier_eV": 0.52, "interface_energy_J_per_m2": -0.3, "rough_electron_barriers_at_the_semiconductors_upper_and_lower_faces_from_the_field_in_its_middle_eV": [0.52, 0.69], "depth_of_the_deepest_atom_whose_bonding_differs_from_the_bulks_angstrom": 5.4, "k_mesh": [4, 2, 1], "largest_force_eV_per_angstrom": 0.046, "relaxation_settled": true, "thickest_mixed_layer_angstrom": 3.3, "contact_atoms": 95, "contact_atoms_over_3.6_angstrom_from_the_semiconductors": 38, "structure_from_the_learned_potential": {"lattice_angstrom": [[7.693, 0.0, 0.0], [0.0, 11.539, 0.0], [-2.658, -3.088, 36.222]], "species": ["Pd", "Pd", "Pd", "Pd", "Pd", "Pd", "B", "Pd", "Pd", "Pd", "Pd", "Pd", "Pd", "B", "B", "Si", "Si", "Pd", "Pd", "Pd", "B", "Pd", "Si", "Pd", "Pd", "Pd", "Pd", "Pd", "Pd", "Si", "Si", "Pd", "Pd", "Pd", "Pd", "Si", "Si", "Si", "Si", "Si", "Si", "Si", "Si", "Si", "Si", "Si", "Si", "Si", "Si", "Si", "Si", "Si", "Si", "Si", "Si", "Si", "Si", "Si", "Si", "Si", "Si", "Si", "Si", "Si", "Si", "Si", "Si", "Si", "Si", "Si", "Si", "Si", "Si", "Si", "Si", "Si", "Si", "Si", "Si", "Si", "Si", "Si", "Si", "Si", "Si", "Si", "Si", "Si", "Si", "Si", "Si", "Si", "Si", "Si", "Si", "Si", "Si", "Si", "Si", "Si", "Si", "Si", "Si", "Si", "Si", "Si", "Si", "Si", "Si", "Si", "Si", "Si", "Si", "Si", "Si", "Si", "Si", "Si", "Si", "Si", "Si", "Si", "Si", "Pd", "Si", "Si", "Si", "Si", "Pd", "Pd", "Pd", "Pd", "Pd", "Pd", "Pd", "Pd", "Pd", "Pd", "Pd", "Pd", "Si", "Si", "Si", "B", "Si", "B", "B", "Pd", "Pd", "Pd", "Pd", "Pd", "Pd", "Pd", "Pd", "Pd", "Pd", "Pd", "Pd", "B", "B", "B", "B", "B", "Pd", "Pd", "Pd", "Pd", "Pd", "Pd", "Pd", "Pd", "Pd", "Pd", "Pd", "Pd", "B", "B", "B", "B", "Pd", "Pd", "Pd", "Pd", "Pd", "Pd", "Pd", "Pd", "Pd", "Pd", "Pd", "Pd", "B", "B", "B", "B"], "cartesian_positions_angstrom": [[0.513, 11.336, -15.9], [3.115, 3.98, -15.737], [5.451, 11.261, -15.795], [0.5, 5.694, -15.757], [3.065, 9.802, -15.764], [5.458, 5.72, -15.514], [6.926, 4.152, -15.279], [5.517, 2.6, -15.126], [0.57, 2.55, -15.138], [5.578, 8.565, -15.051], [0.596, 8.402, -14.992], [3.007, 6.92, -14.945], [2.978, 0.936, -15.007], [7.059, 10.154, -14.637], [2.505, 2.753, -14.1], [3.971, 4.453, -13.493], [4.418, 11.25, -13.538], [6.718, 0.517, -13.512], [1.505, 4.578, -13.482], [1.519, 10.452, -13.448], [1.939, 8.08, -13.372], [6.359, 4.504, -13.225], [5.483, 6.982, -13.274], [3.912, 9.035, -12.876], [4.301, 2.08, -12.766], [0.137, 6.815, -12.583], [6.749, 9.4, -12.613], [1.36, 1.917, -12.512], [3.274, 6.446, -12.302], [0.32, 11.454, -11.601], [0.296, 3.975, -11.511], [3.131, 11.452, -11.45], [1.707, 8.595, -11.26], [2.981, 3.882, -11.213], [5.502, 7.591, -10.868], [3.848, 9.485, -10.373], [0.07, 5.995, -10.3], [3.899, 1.864, -10.311], [7.502, 9.6, -10.225], [0.122, 1.947, -10.238], [3.865, 5.754, -10.107], [5.814, 1.904, -8.951], [1.886, 9.554, -8.894], [5.854, 5.802, -8.868], [2.019, 1.968, -8.86], [5.653, 9.581, -8.827], [1.925, 5.861, -8.81], [5.809, 3.819, -7.541], [1.925, -0.005, -7.546], [5.76, 0.02, -7.513], [1.927, 3.887, -7.482], [5.764, 7.679, -7.44], [1.912, 7.734, -7.416], [3.835, -0.004, -6.145], [3.873, 3.855, -6.151], [3.841, 7.694, -6.095], [0.004, -0.009, -6.151], [0.007, 3.844, -6.126], [-0.008, 7.701, -6.089], [3.846, 1.923, -4.76], [3.846, 5.77, -4.76], [3.846, 9.616, -4.76], [0.0, 1.923, -4.76], [0.0, 5.77, -4.76], [0.0, 9.616, -4.76], [5.77, 9.616, -3.4], [5.77, 1.923, -3.4], [5.77, 5.77, -3.4], [1.923, 9.616, -3.4], [1.923, 1.923, -3.4], [1.923, 5.77, -3.4], [5.77, 11.539, -2.04], [5.77, 3.846, -2.04], [5.77, 7.693, -2.04], [1.923, 11.539, -2.04], [1.923, 3.846, -2.04], [1.923, 7.693, -2.04], [0.0, 7.693, -0.68], [0.0, 0.0, -0.68], [0.0, 3.846, -0.68], [3.846, 7.693, -0.68], [3.846, 0.0, -0.68], [3.846, 3.846, -0.68], [0.0, 9.616, 0.68], [0.0, 1.923, 0.68], [0.0, 5.77, 0.68], [3.846, 9.616, 0.68], [3.846, 1.923, 0.68], [3.846, 5.77, 0.68], [1.923, 5.77, 2.04], [1.923, 9.616, 2.04], [1.923, 1.923, 2.04], [5.77, 5.77, 2.04], [5.77, 9.616, 2.04], [5.77, 1.923, 2.04], [1.923, 7.693, 3.4], [1.923, 11.539, 3.4], [1.923, 3.846, 3.4], [5.77, 7.693, 3.4], [5.77, 11.539, 3.4], [5.77, 3.846, 3.4], [3.846, 3.846, 4.76], [3.846, 7.693, 4.76], [3.846, 0.0, 4.76], [0.0, 3.846, 4.76], [0.0, 7.693, 4.76], [0.0, 0.0, 4.76], [3.862, 5.77, 6.08], [3.847, 9.633, 6.179], [3.777, 1.902, 6.155], [7.715, 5.772, 6.108], [7.734, 9.626, 6.105], [7.662, 1.92, 6.099], [1.966, 5.745, 7.453], [5.773, 5.773, 7.461], [5.84, 9.562, 7.494], [5.753, 1.948, 7.494], [1.901, 9.585, 7.595], [1.816, 1.826, 7.586], [1.871, 3.848, 8.844], [5.436, 3.907, 8.884], [5.912, 7.631, 8.894], [1.962, 7.598, 8.919], [4.031, 10.253, 8.997], [6.092, 0.176, 9.072], [1.651, 11.486, 9.165], [3.794, 1.185, 9.391], [7.51, 5.036, 9.44], [7.492, 2.479, 9.512], [7.563, 9.71, 9.391], [3.979, 6.424, 10.096], [3.602, 3.478, 10.383], [0.124, 7.147, 10.405], [2.54, 8.717, 10.945], [5.415, 8.652, 10.997], [5.396, 1.473, 11.224], [0.135, 0.145, 11.205], [5.999, 4.662, 11.293], [3.001, 11.462, 11.323], [1.156, 4.592, 11.448], [7.401, 2.72, 11.93], [0.278, 9.231, 11.902], [5.377, 10.79, 12.122], [3.949, 7.438, 12.101], [3.45, 5.213, 12.12], [3.566, 1.77, 12.201], [0.417, 5.731, 13.233], [1.706, 1.808, 13.063], [1.858, 7.236, 13.091], [4.372, 3.329, 13.282], [6.805, 7.35, 13.129], [4.258, 9.088, 13.4], [6.72, 1.351, 13.648], [1.777, 10.109, 13.706], [6.868, 4.259, 13.938], [4.097, 0.428, 13.892], [6.794, 10.138, 13.9], [1.916, 4.449, 14.065], [4.387, 6.161, 13.993], [0.495, 8.447, 14.574], [0.486, 2.747, 14.725], [2.094, 0.41, 14.638], [4.216, 4.046, 15.351], [4.32, 9.641, 15.624], [0.441, 6.489, 15.462], [0.451, 0.762, 15.82], [2.872, 8.106, 15.615], [2.859, 2.328, 15.676], [5.728, 8.118, 15.651], [5.613, 2.48, 15.811], [5.663, 5.301, 16.312], [5.618, 11.153, 16.272], [2.925, 5.297, 16.44], [2.91, 11.061, 16.348], [0.43, 3.67, 16.563], [0.46, 9.475, 16.335], [4.3, 6.926, 16.821], [4.311, 1.23, 16.939], [0.44, 5.685, 17.531], [0.447, 0.013, 17.872], [4.254, 8.953, 17.863], [4.167, 3.235, 18.014], [6.762, 7.288, 18.028], [6.708, 1.566, 18.18], [1.773, 7.306, 18.017], [1.788, 1.633, 18.208], [6.708, 4.529, 18.772], [6.748, 10.176, 18.648], [1.754, 4.514, 18.859], [1.772, 10.158, 18.736], [4.28, 6.14, 18.835], [4.244, 0.321, 18.848], [0.399, 8.498, 19.193], [0.34, 2.915, 19.252], [4.186, 4.208, 19.874], [4.129, 9.813, 19.812]]}, "structure_relaxed_in_r2scan": {"lattice_angstrom": [[7.693, 0.0, 0.0], [0.0, 11.539, 0.0], [-2.666, -3.14, 36.226]], "species": ["Pd", "Pd", "Pd", "Pd", "Pd", "Pd", "B", "Pd", "Pd", "Pd", "Pd", "Pd", "Pd", "B", "B", "Si", "Si", "Pd", "Pd", "Pd", "B", "Pd", "Si", "Pd", "Pd", "Pd", "Pd", "Pd", "Pd", "Si", "Si", "Pd", "Pd", "Pd", "Pd", "Si", "Si", "Si", "Si", "Si", "Si", "Si", "Si", "Si", "Si", "Si", "Si", "Si", "Si", "Si", "Si", "Si", "Si", "Si", "Si", "Si", "Si", "Si", "Si", "Si", "Si", "Si", "Si", "Si", "Si", "Si", "Si", "Si", "Si", "Si", "Si", "Si", "Si", "Si", "Si", "Si", "Si", "Si", "Si", "Si", "Si", "Si", "Si", "Si", "Si", "Si", "Si", "Si", "Si", "Si", "Si", "Si", "Si", "Si", "Si", "Si", "Si", "Si", "Si", "Si", "Si", "Si", "Si", "Si", "Si", "Si", "Si", "Si", "Si", "Si", "Si", "Si", "Si", "Si", "Si", "Si", "Si", "Si", "Si", "Si", "Si", "Si", "Si", "Pd", "Si", "Si", "Si", "Si", "Pd", "Pd", "Pd", "Pd", "Pd", "Pd", "Pd", "Pd", "Pd", "Pd", "Pd", "Pd", "Si", "Si", "Si", "B", "Si", "B", "B", "Pd", "Pd", "Pd", "Pd", "Pd", "Pd", "Pd", "Pd", "Pd", "Pd", "Pd", "Pd", "B", "B", "B", "B", "B", "Pd", "Pd", "Pd", "Pd", "Pd", "Pd", "Pd", "Pd", "Pd", "Pd", "Pd", "Pd", "B", "B", "B", "B", "Pd", "Pd", "Pd", "Pd", "Pd", "Pd", "Pd", "Pd", "Pd", "Pd", "Pd", "Pd", "B", "B", "B", "B"], "cartesian_positions_angstrom": [[0.508, 11.357, -15.891], [3.115, 3.926, -15.767], [5.466, 11.264, -15.773], [0.461, 5.733, -15.812], [3.076, 9.763, -15.791], [5.435, 5.675, -15.46], [6.972, 4.164, -15.217], [5.547, 2.598, -15.134], [0.586, 2.531, -15.116], [5.602, 8.542, -15.022], [0.611, 8.422, -14.997], [2.988, 6.934, -14.986], [2.98, 0.908, -15.008], [7.068, 10.164, -14.605], [2.564, 2.738, -14.081], [3.982, 4.488, -13.54], [4.454, 11.222, -13.523], [6.724, 0.54, -13.497], [1.496, 4.582, -13.558], [1.524, 10.469, -13.458], [1.907, 8.113, -13.359], [6.372, 4.431, -13.177], [5.413, 6.969, -13.243], [3.874, 9.026, -12.887], [4.311, 2.064, -12.82], [0.076, 6.812, -12.594], [6.711, 9.425, -12.573], [1.344, 1.904, -12.524], [3.185, 6.459, -12.326], [0.326, 11.443, -11.607], [0.427, 4.023, -11.498], [3.182, 11.453, -11.477], [1.658, 8.615, -11.245], [3.037, 3.897, -11.298], [5.434, 7.582, -10.859], [3.796, 9.49, -10.349], [0.05, 6.034, -10.295], [3.918, 1.881, -10.338], [7.534, 9.691, -10.153], [0.165, 1.951, -10.241], [3.801, 5.773, -10.11], [5.824, 1.917, -8.984], [1.891, 9.534, -8.852], [5.822, 5.797, -8.895], [2.049, 1.948, -8.856], [5.637, 9.573, -8.835], [1.888, 5.871, -8.786], [5.815, 3.819, -7.555], [1.93, -0.007, -7.538], [5.762, 0.033, -7.533], [1.926, 3.872, -7.49], [5.75, 7.669, -7.45], [1.894, 7.72, -7.381], [3.843, -0.002, -6.145], [3.876, 3.856, -6.156], [3.838, 7.69, -6.088], [0.004, -0.01, -6.156], [0.009, 3.844, -6.131], [-0.033, 7.698, -6.078], [3.846, 1.923, -4.76], [3.846, 5.77, -4.76], [3.846, 9.616, -4.76], [0.0, 1.923, -4.76], [0.0, 5.77, -4.76], [0.0, 9.616, -4.76], [5.77, 9.616, -3.4], [5.77, 1.923, -3.4], [5.77, 5.77, -3.4], [1.923, 9.616, -3.4], [1.923, 1.923, -3.4], [1.923, 5.77, -3.4], [5.77, 11.539, -2.04], [5.77, 3.846, -2.04], [5.77, 7.693, -2.04], [1.923, 11.539, -2.04], [1.923, 3.846, -2.04], [1.923, 7.693, -2.04], [0.0, 7.693, -0.68], [0.0, 0.0, -0.68], [0.0, 3.846, -0.68], [3.846, 7.693, -0.68], [3.846, 0.0, -0.68], [3.846, 3.846, -0.68], [0.0, 9.616, 0.68], [0.0, 1.923, 0.68], [0.0, 5.77, 0.68], [3.846, 9.616, 0.68], [3.846, 1.923, 0.68], [3.846, 5.77, 0.68], [1.923, 5.77, 2.04], [1.923, 9.616, 2.04], [1.923, 1.923, 2.04], [5.77, 5.77, 2.04], [5.77, 9.616, 2.04], [5.77, 1.923, 2.04], [1.923, 7.693, 3.4], [1.923, 11.539, 3.4], [1.923, 3.846, 3.4], [5.77, 7.693, 3.4], [5.77, 11.539, 3.4], [5.77, 3.846, 3.4], [3.846, 3.846, 4.76], [3.846, 7.693, 4.76], [3.846, 0.0, 4.76], [0.0, 3.846, 4.76], [0.0, 7.693, 4.76], [0.0, 0.0, 4.76], [3.862, 5.771, 6.074], [3.807, 9.635, 6.183], [3.779, 1.908, 6.172], [7.713, 5.775, 6.11], [7.714, 9.623, 6.107], [7.668, 1.928, 6.075], [1.972, 5.739, 7.465], [5.763, 5.774, 7.464], [5.806, 9.478, 7.463], [5.786, 2.0, 7.467], [1.855, 9.574, 7.6], [1.786, 1.836, 7.574], [1.882, 3.832, 8.857], [5.466, 3.932, 8.918], [5.893, 7.607, 8.926], [1.973, 7.602, 8.918], [3.975, 10.238, 8.936], [5.954, 0.258, 9.036], [1.598, 11.503, 9.137], [3.687, 1.141, 9.564], [7.54, 5.105, 9.501], [7.512, 2.547, 9.57], [7.312, 9.872, 9.37], [3.977, 6.467, 10.116], [3.608, 3.47, 10.407], [0.116, 7.274, 10.391], [2.525, 8.698, 10.992], [5.384, 8.709, 11.029], [5.477, 1.43, 11.218], [0.262, 0.17, 11.213], [5.977, 4.723, 11.315], [3.07, 11.345, 11.422], [1.157, 4.672, 11.495], [7.393, 2.799, 11.974], [0.242, 9.271, 11.933], [5.507, 10.804, 12.249], [3.942, 7.447, 12.126], [3.472, 5.245, 12.148], [3.611, 1.728, 12.168], [0.416, 5.748, 13.345], [1.742, 1.791, 13.029], [1.888, 7.217, 13.15], [4.354, 3.326, 13.268], [6.803, 7.367, 13.152], [4.265, 9.101, 13.442], [6.788, 1.316, 13.628], [1.76, 10.112, 13.734], [6.849, 4.264, 13.961], [4.148, 0.462, 13.95], [6.79, 10.118, 14.079], [1.908, 4.425, 14.096], [4.39, 6.142, 14.064], [0.529, 8.453, 14.581], [0.548, 2.719, 14.716], [2.129, 0.429, 14.649], [4.256, 4.032, 15.356], [4.354, 9.625, 15.649], [0.446, 6.471, 15.505], [0.453, 0.713, 15.818], [2.893, 8.098, 15.648], [2.847, 2.334, 15.705], [5.724, 8.057, 15.694], [5.624, 2.426, 15.779], [5.671, 5.258, 16.364], [5.628, 11.14, 16.37], [2.921, 5.285, 16.434], [2.911, 11.03, 16.353], [0.419, 3.632, 16.563], [0.472, 9.364, 16.425], [4.292, 6.896, 16.853], [4.317, 1.232, 16.965], [0.501, 5.64, 17.546], [0.47, -0.037, 17.827], [4.291, 8.962, 17.886], [4.238, 3.246, 17.978], [6.791, 7.271, 18.058], [6.753, 1.575, 18.172], [1.806, 7.27, 18.042], [1.831, 1.578, 18.212], [6.758, 4.517, 18.785], [6.782, 10.167, 18.704], [1.817, 4.435, 18.861], [1.814, 10.132, 18.759], [4.287, 6.128, 18.846], [4.278, 0.328, 18.87], [0.43, 8.475, 19.198], [0.403, 2.873, 19.248], [4.1, 4.176, 19.849], [4.135, 9.807, 19.801]]}}, {"contact_face": "(101)", "contact_strains_percent": [5.0, 0.8], "area_angstrom2": 59.2, "formula": "B12Pd47Si76", "electron_barrier_eV": 0.48, "hole_barrier_eV": 0.64, "interface_energy_J_per_m2": -0.22, "k_mesh": [4, 4, 1], "largest_force_eV_per_angstrom": 0.064, "relaxation_settled": true, "thickest_mixed_layer_angstrom": 2.0, "contact_atoms": 59, "contact_atoms_over_3.6_angstrom_from_the_semiconductors": 28, "structure_from_the_learned_potential": {"lattice_angstrom": [[7.693, 0.0, 0.0], [0.0, 7.693, 0.0], [-0.27, -2.196, 38.359]], "species": ["B", "B", "Pd", "Pd", "Pd", "Pd", "B", "B", "Pd", "Pd", "Pd", "Pd", "Pd", "Pd", "Pd", "Pd", "Si", "Si", "Si", "Si", "Pd", "Si", "Pd", "Si", "Si", "Si", "Si", "Si", "Si", "Si", "Si", "Si", "Si", "Si", "Si", "Si", "Si", "Si", "Si", "Si", "Si", "Si", "Si", "Si", "Si", "Si", "Si", "Si", "Si", "Si", "Si", "Si", "Si", "Si", "Si", "Si", "Si", "Si", "Si", "Si", "Si", "Si", "Si", "Si", "Si", "Si", "Si", "Si", "Si", "Si", "Si", "Si", "Si", "Si", "Si", "Si", "Si", "Si", "Si", "Si", "Si", "Si", "Si", "Si", "Si", "Si", "Si", "Si", "Si", "Si", "Pd", "Pd", "Pd", "Pd", "Si", "Pd", "Si", "Si", "Si", "Pd", "Pd", "Pd", "Pd", "B", "Pd", "Pd", "Pd", "Pd", "B", "B", "B", "Pd", "Pd", "Pd", "Pd", "Pd", "Pd", "Pd", "Pd", "B", "B", "Pd", "Pd", "Pd", "Pd", "B", "B", "Pd", "Pd", "Pd", "Pd", "Pd", "Pd", "Pd", "Pd"], "cartesian_positions_angstrom": [[1.48, 1.884, -15.807], [4.667, 1.859, -15.179], [2.958, 0.522, -15.061], [7.626, 7.034, -15.103], [2.842, 3.27, -14.983], [7.787, 4.303, -14.98], [6.047, 5.675, -14.88], [1.889, 5.248, -14.478], [4.06, 5.614, -13.881], [0.564, 1.817, -13.797], [5.474, 3.211, -13.562], [5.48, 0.419, -13.597], [1.696, 6.881, -13.101], [6.72, 5.601, -12.631], [3.12, 1.804, -12.512], [1.736, 4.272, -12.546], [7.485, 0.262, -12.201], [7.341, 3.288, -12.106], [3.79, 7.254, -12.112], [4.034, 3.973, -11.823], [5.657, 0.022, -10.664], [0.091, 5.791, -10.445], [1.65, 0.172, -10.562], [3.816, 1.981, -10.265], [7.566, 1.935, -10.195], [3.976, 5.716, -10.213], [5.921, 5.766, -8.874], [1.972, 5.782, -8.953], [1.904, 1.971, -8.846], [5.685, 1.901, -8.816], [1.93, 0.003, -7.505], [5.782, 7.666, -7.454], [5.77, 3.856, -7.484], [1.902, 3.898, -7.497], [3.838, 3.858, -6.136], [3.845, -0.011, -6.119], [-0.008, 3.847, -6.122], [0.017, 0.002, -6.118], [3.846, 5.77, -4.76], [3.846, 1.923, -4.76], [0.0, 5.77, -4.76], [0.0, 1.923, -4.76], [5.77, 1.923, -3.4], [5.77, 5.77, -3.4], [1.923, 1.923, -3.4], [1.923, 5.77, -3.4], [5.77, 3.846, -2.04], [5.77, 7.693, -2.04], [1.923, 3.846, -2.04], [1.923, 7.693, -2.04], [0.0, 0.0, -0.68], [0.0, 3.846, -0.68], [3.846, 0.0, -0.68], [3.846, 3.846, -0.68], [0.0, 1.923, 0.68], [0.0, 5.77, 0.68], [3.846, 1.923, 0.68], [3.846, 5.77, 0.68], [1.923, 5.77, 2.04], [1.923, 1.923, 2.04], [5.77, 5.77, 2.04], [5.77, 1.923, 2.04], [1.923, 7.693, 3.4], [1.923, 3.846, 3.4], [5.77, 7.693, 3.4], [5.77, 3.846, 3.4], [3.846, 3.846, 4.76], [3.846, 0.0, 4.76], [0.0, 3.846, 4.76], [0.0, 0.0, 4.76], [3.838, 5.764, 6.141], [3.868, 1.926, 6.107], [7.696, 5.766, 6.145], [7.672, 1.925, 6.104], [1.922, 1.961, 7.398], [5.773, 1.895, 7.502], [5.762, 5.712, 7.512], [1.925, 5.792, 7.533], [1.939, 0.12, 8.81], [1.892, 3.795, 8.849], [5.76, 3.785, 8.915], [5.776, 7.643, 8.855], [3.786, 3.79, 10.232], [0.022, 0.022, 10.168], [3.856, 0.086, 10.192], [7.703, 3.751, 10.278], [3.127, 5.837, 11.257], [0.716, 5.807, 11.319], [0.016, 1.686, 11.826], [3.99, 1.492, 12.096], [2.055, 2.891, 12.155], [4.431, 4.093, 12.548], [7.263, 4.084, 12.71], [3.476, 6.918, 13.465], [5.972, 1.964, 13.438], [0.531, 6.603, 13.654], [2.236, 4.893, 13.734], [1.743, 1.037, 13.639], [5.812, 5.593, 13.811], [3.828, 1.89, 14.683], [1.157, 3.213, 14.876], [5.868, -0.079, 14.932], [4.13, 4.629, 15.235], [7.683, -0.7, 15.834], [1.742, 5.791, 16.102], [6.427, 2.368, 15.936], [1.422, 0.803, 16.071], [6.75, 5.086, 16.048], [4.512, 3.034, 16.56], [2.996, 7.302, 16.735], [0.384, 3.523, 16.843], [2.625, 3.415, 17.339], [4.297, 1.056, 17.374], [4.374, 6.023, 17.541], [6.889, 7.424, 17.648], [5.53, 3.568, 18.356], [0.433, 2.13, 18.429], [0.515, 4.896, 18.513], [2.08, 7.356, 18.687], [4.415, 7.398, 19.206], [-0.003, 7.332, 19.623], [5.893, 1.081, 19.815], [5.954, 6.008, 19.852], [3.197, 2.125, 19.788], [3.185, 4.84, 19.757], [1.421, 3.449, 19.847], [4.797, 3.447, 20.378], [7.066, 3.5, 20.79], [0.84, 1.047, 21.001], [0.892, 5.983, 21.051], [3.586, 7.364, 21.112], [2.107, 3.558, 21.95], [4.891, 2.102, 22.141], [4.832, 4.812, 22.061], [6.282, 7.33, 22.347]]}, "structure_relaxed_in_r2scan": {"lattice_angstrom": [[7.693, 0.0, 0.0], [0.0, 7.693, 0.0], [-0.332, -2.245, 38.361]], "species": ["B", "B", "Pd", "Pd", "Pd", "Pd", "B", "B", "Pd", "Pd", "Pd", "Pd", "Pd", "Pd", "Pd", "Pd", "Si", "Si", "Si", "Si", "Pd", "Si", "Pd", "Si", "Si", "Si", "Si", "Si", "Si", "Si", "Si", "Si", "Si", "Si", "Si", "Si", "Si", "Si", "Si", "Si", "Si", "Si", "Si", "Si", "Si", "Si", "Si", "Si", "Si", "Si", "Si", "Si", "Si", "Si", "Si", "Si", "Si", "Si", "Si", "Si", "Si", "Si", "Si", "Si", "Si", "Si", "Si", "Si", "Si", "Si", "Si", "Si", "Si", "Si", "Si", "Si", "Si", "Si", "Si", "Si", "Si", "Si", "Si", "Si", "Si", "Si", "Si", "Si", "Si", "Si", "Pd", "Pd", "Pd", "Pd", "Si", "Pd", "Si", "Si", "Si", "Pd", "Pd", "Pd", "Pd", "B", "Pd", "Pd", "Pd", "Pd", "B", "B", "B", "Pd", "Pd", "Pd", "Pd", "Pd", "Pd", "Pd", "Pd", "B", "B", "Pd", "Pd", "Pd", "Pd", "B", "B", "Pd", "Pd", "Pd", "Pd", "Pd", "Pd", "Pd", "Pd"], "cartesian_positions_angstrom": [[1.495, 1.906, -15.832], [4.697, 1.85, -15.234], [2.974, 0.54, -15.121], [7.69, 7.112, -15.066], [2.906, 3.296, -15.029], [7.851, 4.377, -15.053], [6.127, 5.698, -14.919], [1.98, 5.251, -14.487], [4.147, 5.593, -13.869], [0.66, 1.951, -13.816], [5.514, 3.175, -13.588], [5.438, 0.408, -13.666], [1.882, 6.891, -13.117], [6.768, 5.543, -12.659], [3.152, 1.758, -12.502], [1.757, 4.258, -12.586], [7.538, 0.196, -12.593], [7.336, 3.298, -12.066], [3.924, 7.265, -11.971], [4.06, 3.962, -11.87], [6.061, 0.006, -10.769], [0.02, 5.778, -10.396], [1.348, 0.224, -10.634], [3.761, 2.068, -10.274], [7.525, 2.035, -10.112], [3.961, 5.67, -10.221], [5.869, 5.722, -8.848], [1.945, 5.768, -8.972], [1.871, 1.983, -8.852], [5.618, 1.887, -8.818], [1.928, -0.004, -7.534], [5.758, 7.645, -7.461], [5.727, 3.83, -7.458], [1.887, 3.904, -7.493], [3.808, 3.856, -6.116], [3.83, -0.011, -6.12], [-0.025, 3.842, -6.121], [0.012, 0.001, -6.138], [3.846, 5.77, -4.76], [3.846, 1.923, -4.76], [0.0, 5.77, -4.76], [0.0, 1.923, -4.76], [5.77, 1.923, -3.4], [5.77, 5.77, -3.4], [1.923, 1.923, -3.4], [1.923, 5.77, -3.4], [5.77, 3.846, -2.04], [5.77, 7.693, -2.04], [1.923, 3.846, -2.04], [1.923, 7.693, -2.04], [0.0, 0.0, -0.68], [0.0, 3.846, -0.68], [3.846, 0.0, -0.68], [3.846, 3.846, -0.68], [0.0, 1.923, 0.68], [0.0, 5.77, 0.68], [3.846, 1.923, 0.68], [3.846, 5.77, 0.68], [1.923, 5.77, 2.04], [1.923, 1.923, 2.04], [5.77, 5.77, 2.04], [5.77, 1.923, 2.04], [1.923, 7.693, 3.4], [1.923, 3.846, 3.4], [5.77, 7.693, 3.4], [5.77, 3.846, 3.4], [3.846, 3.846, 4.76], [3.846, 0.0, 4.76], [0.0, 3.846, 4.76], [0.0, 0.0, 4.76], [3.838, 5.768, 6.146], [3.875, 1.928, 6.106], [7.696, 5.774, 6.152], [7.682, 1.926, 6.107], [1.934, 1.98, 7.408], [5.78, 1.906, 7.499], [5.761, 5.721, 7.526], [1.926, 5.823, 7.54], [1.948, 0.15, 8.838], [1.898, 3.832, 8.84], [5.775, 3.784, 8.926], [5.773, 7.669, 8.86], [3.798, 3.811, 10.229], [0.012, 0.057, 10.182], [3.874, 0.128, 10.242], [7.722, 3.771, 10.285], [3.117, 5.859, 11.249], [0.722, 5.836, 11.317], [0.01, 1.669, 11.885], [3.988, 1.52, 12.158], [2.065, 2.937, 12.028], [4.422, 4.172, 12.545], [7.265, 4.084, 12.697], [3.435, 6.902, 13.516], [5.958, 1.994, 13.45], [0.53, 6.619, 13.662], [2.19, 4.876, 13.696], [1.757, 1.077, 13.59], [5.84, 5.562, 13.861], [3.842, 1.85, 14.718], [1.183, 3.199, 14.89], [5.812, -0.121, 14.978], [4.091, 4.605, 15.219], [7.66, -0.746, 15.815], [1.706, 5.74, 16.1], [6.442, 2.339, 15.924], [1.398, 0.757, 16.028], [6.69, 5.053, 16.107], [4.541, 3.018, 16.545], [2.963, 7.272, 16.733], [0.399, 3.51, 16.854], [2.654, 3.366, 17.357], [4.297, 1.015, 17.382], [4.331, 5.98, 17.554], [6.899, 7.39, 17.652], [5.529, 3.526, 18.362], [0.443, 2.112, 18.416], [0.548, 4.868, 18.508], [2.043, 7.338, 18.67], [4.416, 7.378, 19.173], [-0.016, 7.315, 19.612], [5.904, 1.056, 19.795], [5.957, 5.976, 19.835], [3.193, 2.099, 19.789], [3.172, 4.825, 19.763], [1.431, 3.423, 19.873], [4.813, 3.436, 20.377], [7.094, 3.497, 20.786], [0.828, 1.029, 20.985], [0.881, 5.962, 21.034], [3.579, 7.332, 21.076], [2.144, 3.529, 21.952], [4.896, 2.082, 22.098], [4.834, 4.787, 22.043], [6.268, 7.323, 22.314]]}}, {"contact_face": "(001)", "contact_strains_percent": [6.9, -0.8], "area_angstrom2": 88.8, "formula": "B20Pd76Si96", "electron_barrier_eV": 0.51, "hole_barrier_eV": 0.61, "interface_energy_J_per_m2": -0.13, "depth_of_the_deepest_atom_whose_bonding_differs_from_the_bulks_angstrom": 4.1, "k_mesh": [6, 2, 1], "largest_force_eV_per_angstrom": 0.069, "relaxation_settled": true, "thickest_mixed_layer_angstrom": 1.1, "contact_atoms": 96, "contact_atoms_over_3.6_angstrom_from_the_semiconductors": 61, "structure_from_the_learned_potential": {"lattice_angstrom": [[3.846, 3.846, 0.0], [-11.539, 11.539, 0.0], [1.955, -2.192, 35.555]], "species": ["Pd", "Pd", "Pd", "Pd", "Pd", "Pd", "B", "Pd", "Pd", "Pd", "Pd", "Pd", "Pd", "B", "B", "B", "Pd", "Pd", "Pd", "Pd", "Pd", "Pd", "Pd", "Pd", "Pd", "Pd", "Pd", "Pd", "Si", "Si", "Si", "Si", "Si", "Si", "Pd", "Pd", "Si", "Si", "Si", "Si", "Si", "Si", "Si", "Si", "Si", "Si", "Si", "Si", "Si", "Si", "Si", "Si", "Si", "Si", "Si", "Si", "Si", "Si", "Si", "Si", "Si", "Si", "Si", "Si", "Si", "Si", "Si", "Si", "Si", "Si", "Si", "Si", "Si", "Si", "Si", "Si", "Si", "Si", "Si", "Si", "Si", "Si", "Si", "Si", "Si", "Si", "Si", "Si", "Si", "Si", "Si", "Si", "Si", "Si", "Si", "Si", "Si", "Si", "Si", "Si", "Si", "Si", "Si", "Si", "Si", "Si", "Si", "Si", "Si", "Si", "Si", "Si", "Si", "Si", "Si", "Si", "Si", "Si", "Si", "Pd", "Si", "Pd", "Si", "Si", "Si", "Si", "Si", "Si", "Pd", "Pd", "Pd", "Pd", "Pd", "Pd", "Pd", "Pd", "Pd", "Pd", "Pd", "Pd", "B", "B", "B", "B", "Pd", "Pd", "Pd", "Pd", "Pd", "Pd", "Pd", "Pd", "Pd", "Pd", "Pd", "Pd", "B", "B", "B", "B", "Pd", "Pd", "Pd", "Pd", "Pd", "Pd", "Pd", "Pd", "Pd", "Pd", "Pd", "Pd", "B", "B", "B", "B", "Pd", "Pd", "Pd", "Pd", "Pd", "Pd", "Pd", "Pd", "Pd", "Pd", "Pd", "Pd", "B", "B", "B", "B"], "cartesian_positions_angstrom": [[-0.589, 5.366, -14.677], [-6.391, 11.131, -14.63], [-9.292, 11.873, -14.677], [0.248, 2.317, -14.631], [-3.698, 6.076, -14.551], [-5.757, 8.108, -14.322], [-3.714, 8.072, -14.101], [-1.674, 7.998, -14.009], [-7.382, 13.808, -13.912], [-3.845, 10.112, -13.862], [-2.317, 3.372, -13.933], [2.143, 4.22, -13.832], [-8.366, 9.314, -13.823], [2.078, 2.057, -13.437], [0.63, 5.555, -13.053], [-5.765, 11.765, -12.716], [0.72, 0.73, -12.356], [-2.108, 5.743, -12.296], [-7.902, 11.64, -12.216], [-0.125, 3.709, -12.19], [-3.932, 7.819, -11.975], [-5.866, 9.801, -11.833], [-0.081, 7.63, -11.845], [-5.811, 5.914, -11.786], [-7.767, 7.892, -11.545], [-6.003, 13.584, -11.43], [2.51, 2.656, -11.419], [1.935, 5.441, -11.204], [-0.35, 5.625, -10.737], [-3.816, 5.78, -10.5], [0.292, 2.057, -10.509], [-3.874, 9.626, -10.374], [-7.741, 10.134, -10.254], [-7.749, 12.678, -10.047], [-2.094, 7.354, -9.889], [-1.934, 4.056, -9.854], [-5.701, 5.887, -9.014], [-5.773, 9.665, -8.958], [-5.793, 13.451, -8.884], [1.888, 1.901, -8.826], [1.397, 5.684, -8.794], [-1.021, 5.764, -8.367], [-5.782, 7.747, -7.566], [-5.721, 11.537, -7.517], [-9.681, 11.502, -7.487], [-1.91, 7.828, -7.49], [1.922, 3.808, -7.475], [-1.914, 3.77, -7.421], [-7.67, 7.691, -6.135], [-7.691, 11.536, -6.162], [-3.849, 3.885, -6.11], [-3.862, 7.693, -6.162], [-11.558, 11.548, -6.105], [0.02, 3.805, -6.099], [-7.693, 9.616, -4.76], [-7.693, 13.462, -4.76], [-3.846, 5.77, -4.76], [-3.846, 9.616, -4.76], [0.0, 1.923, -4.76], [0.0, 5.77, -4.76], [-5.77, 5.77, -3.4], [-5.77, 9.616, -3.4], [-1.923, 1.923, -3.4], [-1.923, 5.77, -3.4], [-9.616, 9.616, -3.4], [-9.616, 13.462, -3.4], [-5.77, 7.693, -2.04], [-5.77, 11.539, -2.04], [-1.923, 3.846, -2.04], [-1.923, 7.693, -2.04], [-9.616, 11.539, -2.04], [1.923, 3.846, -2.04], [-3.846, 3.846, -0.68], [-3.846, 7.693, -0.68], [-11.539, 11.539, -0.68], [0.0, 3.846, -0.68], [-7.693, 7.693, -0.68], [-7.693, 11.539, -0.68], [-3.846, 5.77, 0.68], [-3.846, 9.616, 0.68], [0.0, 1.923, 0.68], [0.0, 5.77, 0.68], [-7.693, 9.616, 0.68], [-7.693, 13.462, 0.68], [-1.923, 1.923, 2.04], [-1.923, 5.77, 2.04], [-9.616, 9.616, 2.04], [-9.616, 13.462, 2.04], [-5.77, 5.77, 2.04], [-5.77, 9.616, 2.04], [-1.923, 3.846, 3.4], [-1.923, 7.693, 3.4], [-9.616, 11.539, 3.4], [1.923, 3.846, 3.4], [-5.77, 7.693, 3.4], [-5.77, 11.539, 3.4], [-11.539, 11.539, 4.76], [0.0, 3.846, 4.76], [-7.693, 7.693, 4.76], [-7.693, 11.539, 4.76], [-3.846, 3.846, 4.76], [-3.846, 7.693, 4.76], [0.026, 1.923, 6.098], [0.004, 5.75, 6.12], [-7.71, 9.632, 6.134], [-7.678, 13.48, 6.143], [-3.875, 5.764, 6.119], [-3.869, 9.606, 6.15], [-1.935, 5.625, 7.429], [-1.939, 9.496, 7.474], [1.962, 5.761, 7.467], [-9.609, 9.787, 7.517], [-5.808, 9.693, 7.509], [-9.621, 13.47, 7.518], [-5.728, 11.678, 8.734], [-1.902, 7.513, 8.755], [1.921, 3.848, 8.882], [-1.975, 3.795, 8.904], [-9.626, 11.638, 9.01], [-0.132, 1.957, 9.353], [-5.866, 8.532, 9.559], [-5.887, 6.108, 9.764], [0.014, 4.57, 10.093], [-3.754, 7.27, 10.147], [-4.047, 11.298, 10.326], [-0.087, 7.383, 10.307], [-7.414, 11.775, 10.348], [-7.835, 15.176, 10.458], [-7.257, 9.598, 11.362], [-4.406, 9.144, 11.388], [1.437, 3.125, 11.414], [-9.483, 11.593, 11.444], [-1.742, 3.757, 11.463], [-3.883, 5.561, 11.705], [-2.012, 7.6, 11.942], [-7.512, 13.483, 12.067], [0.123, 5.767, 12.141], [-5.468, 11.656, 12.23], [-0.635, 1.207, 12.267], [-6.381, 7.016, 12.337], [-1.959, 5.59, 12.74], [-7.533, 11.321, 12.754], [1.882, 3.705, 13.44], [-3.816, 9.514, 13.509], [-8.943, 10.12, 13.755], [-3.157, 4.176, 13.9], [-0.233, 3.566, 13.859], [-9.746, 13.123, 13.831], [-3.962, 7.396, 13.86], [-5.941, 9.407, 13.877], [-1.959, 9.215, 14.486], [-7.792, 14.999, 14.495], [1.704, 5.477, 14.586], [-1.334, 6.259, 14.606], [-4.014, 11.317, 14.619], [-7.033, 12.12, 14.615], [-5.763, 7.513, 14.996], [-0.014, 1.716, 14.988], [-3.766, 3.835, 15.895], [-9.468, 9.619, 15.791], [-4.407, 8.904, 16.164], [1.324, 3.114, 16.158], [-1.649, 3.882, 16.293], [-7.376, 9.723, 16.226], [-3.679, 5.931, 16.254], [-9.406, 11.712, 16.192], [-1.769, 7.848, 16.918], [-7.483, 13.644, 16.893], [0.237, 5.83, 16.926], [-5.477, 11.642, 16.911], [-6.311, 6.96, 16.971], [-0.56, 1.162, 16.965], [-1.864, 5.728, 17.365], [-7.58, 11.561, 17.36], [-3.811, 9.422, 18.128], [1.912, 3.664, 18.126], [-3.215, 4.4, 18.582], [-8.902, 10.184, 18.485], [-3.929, 7.344, 18.68], [-9.703, 13.112, 18.576], [-5.919, 9.349, 18.554], [-0.199, 3.6, 18.626], [-2.016, 9.311, 19.308], [-7.768, 14.998, 19.262], [-4.034, 11.286, 19.235], [1.755, 5.503, 19.235], [-1.307, 6.353, 19.359], [-6.961, 12.101, 19.343], [-5.795, 7.557, 19.726], [0.0, 1.717, 19.605], [-3.854, 3.895, 20.539], [-9.448, 9.593, 20.454]]}, "structure_relaxed_in_r2scan": {"lattice_angstrom": [[3.846, 3.846, 0.0], [-11.539, 11.539, 0.0], [1.957, -2.201, 35.511]], "species": ["Pd", "Pd", "Pd", "Pd", "Pd", "Pd", "B", "Pd", "Pd", "Pd", "Pd", "Pd", "Pd", "B", "B", "B", "Pd", "Pd", "Pd", "Pd", "Pd", "Pd", "Pd", "Pd", "Pd", "Pd", "Pd", "Pd", "Si", "Si", "Si", "Si", "Si", "Si", "Pd", "Pd", "Si", "Si", "Si", "Si", "Si", "Si", "Si", "Si", "Si", "Si", "Si", "Si", "Si", "Si", "Si", "Si", "Si", "Si", "Si", "Si", "Si", "Si", "Si", "Si", "Si", "Si", "Si", "Si", "Si", "Si", "Si", "Si", "Si", "Si", "Si", "Si", "Si", "Si", "Si", "Si", "Si", "Si", "Si", "Si", "Si", "Si", "Si", "Si", "Si", "Si", "Si", "Si", "Si", "Si", "Si", "Si", "Si", "Si", "Si", "Si", "Si", "Si", "Si", "Si", "Si", "Si", "Si", "Si", "Si", "Si", "Si", "Si", "Si", "Si", "Si", "Si", "Si", "Si", "Si", "Si", "Si", "Si", "Si", "Pd", "Si", "Pd", "Si", "Si", "Si", "Si", "Si", "Si", "Pd", "Pd", "Pd", "Pd", "Pd", "Pd", "Pd", "Pd", "Pd", "Pd", "Pd", "Pd", "B", "B", "B", "B", "Pd", "Pd", "Pd", "Pd", "Pd", "Pd", "Pd", "Pd", "Pd", "Pd", "Pd", "Pd", "B", "B", "B", "B", "Pd", "Pd", "Pd", "Pd", "Pd", "Pd", "Pd", "Pd", "Pd", "Pd", "Pd", "Pd", "B", "B", "B", "B", "Pd", "Pd", "Pd", "Pd", "Pd", "Pd", "Pd", "Pd", "Pd", "Pd", "Pd", "Pd", "B", "B", "B", "B"], "cartesian_positions_angstrom": [[-0.559, 5.386, -14.665], [-6.375, 11.131, -14.625], [-9.302, 11.869, -14.66], [0.244, 2.3, -14.611], [-3.7, 6.093, -14.55], [-5.749, 8.129, -14.354], [-3.717, 8.085, -14.08], [-1.673, 8.025, -13.992], [-7.391, 13.806, -13.899], [-3.821, 10.125, -13.824], [-2.295, 3.396, -13.932], [2.133, 4.233, -13.829], [-8.343, 9.317, -13.794], [2.075, 2.074, -13.45], [0.63, 5.586, -13.029], [-5.76, 11.786, -12.708], [0.71, 0.716, -12.355], [-2.116, 5.721, -12.3], [-7.927, 11.64, -12.198], [-0.114, 3.696, -12.169], [-3.94, 7.813, -11.973], [-5.882, 9.82, -11.856], [-0.103, 7.603, -11.868], [-5.808, 5.888, -11.72], [-7.766, 7.883, -11.505], [-6.009, 13.56, -11.429], [2.522, 2.668, -11.423], [1.951, 5.458, -11.199], [-0.352, 5.604, -10.734], [-3.806, 5.781, -10.507], [0.312, 2.037, -10.502], [-3.902, 9.604, -10.367], [-7.751, 10.134, -10.238], [-7.753, 12.672, -10.021], [-2.114, 7.355, -9.878], [-2.001, 4.08, -9.859], [-5.711, 5.88, -9.019], [-5.784, 9.655, -8.942], [-5.793, 13.45, -8.868], [1.882, 1.911, -8.81], [1.384, 5.69, -8.772], [-1.013, 5.76, -8.365], [-5.777, 7.734, -7.566], [-5.725, 11.536, -7.512], [-9.682, 11.503, -7.485], [-1.902, 7.811, -7.482], [1.921, 3.815, -7.464], [-1.919, 3.78, -7.422], [-7.668, 7.685, -6.134], [-7.694, 11.535, -6.164], [-3.84, 3.889, -6.103], [-3.858, 7.693, -6.16], [-11.557, 11.547, -6.098], [0.02, 3.806, -6.096], [-7.693, 9.616, -4.76], [-7.693, 13.462, -4.76], [-3.846, 5.77, -4.76], [-3.846, 9.616, -4.76], [0.0, 1.923, -4.76], [0.0, 5.77, -4.76], [-5.77, 5.77, -3.4], [-5.77, 9.616, -3.4], [-1.923, 1.923, -3.4], [-1.923, 5.77, -3.4], [-9.616, 9.616, -3.4], [-9.616, 13.462, -3.4], [-5.77, 7.693, -2.04], [-5.77, 11.539, -2.04], [-1.923, 3.846, -2.04], [-1.923, 7.693, -2.04], [-9.616, 11.539, -2.04], [1.923, 3.846, -2.04], [-3.846, 3.846, -0.68], [-3.846, 7.693, -0.68], [-11.539, 11.539, -0.68], [0.0, 3.846, -0.68], [-7.693, 7.693, -0.68], [-7.693, 11.539, -0.68], [-3.846, 5.77, 0.68], [-3.846, 9.616, 0.68], [0.0, 1.923, 0.68], [0.0, 5.77, 0.68], [-7.693, 9.616, 0.68], [-7.693, 13.462, 0.68], [-1.923, 1.923, 2.04], [-1.923, 5.77, 2.04], [-9.616, 9.616, 2.04], [-9.616, 13.462, 2.04], [-5.77, 5.77, 2.04], [-5.77, 9.616, 2.04], [-1.923, 3.846, 3.4], [-1.923, 7.693, 3.4], [-9.616, 11.539, 3.4], [1.923, 3.846, 3.4], [-5.77, 7.693, 3.4], [-5.77, 11.539, 3.4], [-11.539, 11.539, 4.76], [0.0, 3.846, 4.76], [-7.693, 7.693, 4.76], [-7.693, 11.539, 4.76], [-3.846, 3.846, 4.76], [-3.846, 7.693, 4.76], [0.034, 1.925, 6.094], [0.019, 5.749, 6.121], [-7.712, 9.634, 6.13], [-7.677, 13.478, 6.134], [-3.862, 5.768, 6.117], [-3.872, 9.616, 6.155], [-1.922, 5.619, 7.431], [-1.931, 9.504, 7.46], [1.975, 5.765, 7.457], [-9.615, 9.797, 7.514], [-5.818, 9.698, 7.513], [-9.605, 13.481, 7.505], [-5.742, 11.69, 8.732], [-1.896, 7.522, 8.747], [1.918, 3.844, 8.876], [-1.99, 3.786, 8.914], [-9.604, 11.656, 9.005], [-0.165, 1.937, 9.389], [-5.87, 8.501, 9.557], [-5.875, 6.091, 9.759], [0.022, 4.589, 10.083], [-3.736, 7.289, 10.152], [-4.064, 11.295, 10.336], [-0.083, 7.362, 10.304], [-7.402, 11.774, 10.378], [-7.852, 15.161, 10.465], [-7.273, 9.588, 11.371], [-4.409, 9.134, 11.406], [1.417, 3.113, 11.425], [-9.495, 11.608, 11.438], [-1.719, 3.764, 11.459], [-3.866, 5.558, 11.684], [-2.008, 7.611, 11.967], [-7.49, 13.487, 12.072], [0.13, 5.779, 12.145], [-5.477, 11.645, 12.25], [-0.623, 1.193, 12.28], [-6.387, 7.004, 12.355], [-1.951, 5.59, 12.754], [-7.564, 11.318, 12.744], [1.875, 3.697, 13.465], [-3.821, 9.494, 13.517], [-8.955, 10.105, 13.758], [-3.158, 4.182, 13.882], [-0.237, 3.562, 13.85], [-9.754, 13.12, 13.841], [-3.992, 7.375, 13.85], [-5.96, 9.391, 13.888], [-1.984, 9.203, 14.516], [-7.8, 15.004, 14.504], [1.702, 5.478, 14.59], [-1.32, 6.26, 14.626], [-4.033, 11.307, 14.617], [-7.056, 12.082, 14.617], [-5.773, 7.514, 15.009], [-0.018, 1.727, 14.997], [-3.776, 3.837, 15.862], [-9.492, 9.61, 15.773], [-4.411, 8.9, 16.15], [1.324, 3.114, 16.148], [-1.641, 3.896, 16.273], [-7.389, 9.717, 16.226], [-3.665, 5.931, 16.228], [-9.415, 11.709, 16.199], [-1.755, 7.853, 16.927], [-7.488, 13.64, 16.875], [0.246, 5.848, 16.926], [-5.486, 11.64, 16.901], [-6.321, 6.958, 16.972], [-0.569, 1.185, 16.967], [-1.856, 5.73, 17.36], [-7.599, 11.55, 17.35], [-3.816, 9.421, 18.106], [1.925, 3.665, 18.098], [-3.204, 4.4, 18.539], [-8.931, 10.158, 18.463], [-3.955, 7.334, 18.631], [-9.711, 13.108, 18.572], [-5.929, 9.337, 18.54], [-0.2, 3.596, 18.609], [-2.03, 9.294, 19.299], [-7.775, 14.998, 19.238], [-4.035, 11.265, 19.227], [1.741, 5.5, 19.221], [-1.312, 6.359, 19.355], [-6.982, 12.078, 19.317], [-5.788, 7.548, 19.722], [-0.017, 1.718, 19.57], [-3.867, 3.911, 20.491], [-9.449, 9.559, 20.41]]}}], "notes_on_the_results": {"notes": ["in 2 of its 3 cells the two crystals have mixed, so the interface isn't abrupt: the barrier there is that of the mixed layer found, and not of the contact's own crystal and face, and the interface energy includes the heat of that reaction, as far as this thin cell and short search let it go", "the search could add or remove atoms at the chemical potentials given, as if from a reservoir, and the interface energy includes what that gained; had the two crystals been their only source, with pure elements left over, the same cells would give 0.05 J/m², or less if those elements reacted in turn"]}, "run_times": ["structure search with the learned potential PET-MAD, 4 runs (135 to 246 atoms): 786 to 1,313 s each on 16 vCPUs (AMD EPYC).", "r²SCAN relaxation in our DFT code, 3 runs (135 to 196 atoms): 169 to 382 s each on 16 vCPUs (AMD EPYC, Intel Xeon).", "r²SCAN single point in our DFT code (196 atoms): 668 s on 16 vCPUs (AMD EPYC).", "r²SCAN single point in our DFT code, 2 runs (135 to 192 atoms): 245 to 252 s each on 16 vCPUs (AMD EPYC)."]}